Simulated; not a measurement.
{"formula": "TiNb14Ir", "space_group": "Cmmm", "property": "Bader charges", "method": {"name": "r²SCAN, with Bader's analysis of the density", "program": "our DFT code", "known_error": "In our tests on over 100 crystals, our DFT code's and VASP's mean charges of an element differed by 0.01 e in the median, and by about 0.3 e at most, in perchlorates, where our DFT code's match a calculation with all the electrons."}, "notes": ["Sites are numbered by element in the order of the structure's list, and are given only where an element's atoms differ by 0.05 e or more.", "A Bader charge is not an oxidation state: in a salt it's usually smaller, and in an alloy it also counts how the atoms share the space.", "Our own script averages the atoms' charges, and gives any maximum of the density on a bond between two like atoms of a non-metal or metalloid to those atoms.", "Electrons between the atoms, as in an electride, count as an atom's unless the density has a maximum there.", "The values leave out spin–orbit coupling."], "caution": "The crystal's structure or ground state is in some doubt; see the notes after the results.", "structure": {"cell": {"a": 6.574, "b": 9.277, "c": 9.246}, "sites": [["Ti", "2a", 0, 0, 0], ["Nb", "2c", 0.5, 0, 0.5], ["Nb", "2d", 0, 0, 0.5], ["Nb", "4e", 0.25, 0.25, 0], ["Nb", "4f", 0.25, 0.25, 0.5], ["Nb", "8n", 0, 0.2472, 0.2451], ["Nb", "8o", 0.2523, 0, 0.2454], ["Ir", "2b", 0.5, 0, 0]], "relaxed_in": "r²SCAN", "starting_structure": "a calculated one from the Alexandria database"}, "values": {"mean_charges_e": {"Ti": 0.92, "Nb": 0.08, "Ir": -2.07}, "charges_of_unlike_sites_e": {"Nb1": 0.0, "Nb2": 0.0, "Nb3": 0.24, "Nb4": 0.03, "Nb5": 0.01, "Nb6": 0.14}, "mean_basin_volumes_Å3": {"Ti": 11.6, "Nb": 17.6, "Ir": 24.0}}, "ground_state": {"method": "r²SCAN", "program": "our DFT code", "energy_above_hull_meV_per_atom": 30, "magnetic_order": "ferromagnetic", "kind_of_order_is_decided_in_this_method": false}, "notes_on_the_results": {"notes": ["The remaining notes are on the crystal's structure and ground state.", "The magnetic order is undecided, since the lowest states are too close to rank with confidence. DFT often gives a metal weak moments that the real one lacks, so this one's may not be real."]}, "run_times": {"this_property": ["Our DFT code, r²SCAN single point with Bader charges (16 atoms, 800 k-points, spin-polarised): 5.8 min on 16 vCPUs (Intel Xeon)."]}}